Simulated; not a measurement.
{"formula": "Mg(NH3)2Cl2", "space_group": "Imma", "property": "lattice thermal conductivity", "of": {"temperature_K": 600}, "method": {"name": "the phonons' Boltzmann equation with three-phonon, four-phonon and isotope scattering, and wave-like tunnelling between branches, on forces from r²SCAN+rVV10", "program": "The DFT code, phono3py 4.13 and FourPhonon 1.3, with our own scripts for the force constants", "known_error": "In our tests near 300 K, some in PBEsol, crystals that were too anharmonic for this method or had imaginary modes came out at 0.3 to 4 times the measured value."}, "notes": ["The crystal is taken as perfectly ordered, and any mixing of its elements on one kind of site, as in a solid solution, would usually lower the conductivity, and greatly if their masses differ widely.", "An element's sites are numbered in the order in which the structure lists them.", "Wavevectors q are in the reciprocal axes of the conventional cell.", "The remaining notes are on the crystal's structure and ground state.", "The gap in r²SCAN+rVV10 is typically 20 to 30% too narrow, by our tests."], "caution": "Some of these results are doubtful; see the notes after them.", "structure": {"cell": {"a": 7.427, "b": 8.054, "c": 8.089}, "sites": [["Mg", "4e", 0, 0.25, 0.2452], ["N", "8h", 0, 0.0158, 0.7642], ["H", "8h", 0, 0.0728, 0.6518], ["H", "16j", 0.1083, 0.0618, 0.8267], ["Cl", "8i", 0.2423, 0.25, 0.4657]], "relaxed_in": "r²SCAN+rVV10", "starting_structure": "a calculated one from the Materials Project"}, "values": {"conductivity_W_per_m_K": null}, "ground_state": {"method": "r²SCAN+rVV10", "program": "dft", "energy_above_hull_meV_per_atom": 0, "magnetic_order": "none"}, "notes_on_the_results": {"notes": ["The conductivity isn't settled, since at 600 K the calculated widths of its phonons are on average 98.4% of their frequencies, counting none as over 100%, and we trust this perturbation theory only up to 8%. Without four-phonon scattering, whose calculated rates are unsure once they are so high, the mean width would be 10.4%. The fitted force constants give no imaginary phonon.", "Much of the heat would pass by tunnelling between modes, which this method overestimates in a crystal of weakly bound layers, chains or molecules. The solution itself came to 0.59 W/(m K), as a mean over directions. That and the figures below may be far off, and count as no values. In our tests, crystals that were too anharmonic mostly came out at 0.4 to 0.9 times their measured conductivities, but CuI at 4 times. The force constants were fitted to the forces in 64 randomly displaced supercells, with Born charges found by perturbation theory with r²SCAN.", "By direction, the solution came to 0.65 W/(m K) along a, 0.28 along b and 0.83 along c. The lowest isn't settled, since much of it is tunnelling between modes, which this method overestimates across weakly bound layers or chains. The middle principal value, 0.65, may be too high, since 100% of it is tunnelling between modes, which this method overestimates across weakly bound chains or molecules.", "The heat capacity is 2.56 MJ/(m³ K). In displacements as large as classical thermal motion's, the cubic forces are 24% of the harmonic ones. The strongest bonds set that figure, which says little of a loosely held atom. Over all the modes, most of which carry little heat, the phonons' widths are on average 98.4% of their frequencies, and would be 10.4% without four-phonon scattering. Four-phonon collisions make 95% of the scattering of those that carry the heat.", "Half of the heat is carried by phonons below 41 cm⁻¹, and nine tenths below 477, in a spectrum that reaches 3525 and whose widest gap runs from 1699 to 3403. Half is carried by free paths of over 0.03 nm, in modes that hold 0.26% of the heat capacity. Half is carried by phonons that are faster than 1.9 km/s, and half by those that live longer than 0.01 ps. These medians follow whichever modes still carry the heat, so more scattering can raise them.", "By frequency, in steps of 200 cm⁻¹ from zero, the shares of the heat are 70, 17, 6, 1, 0, 0 and 4%, with 2% above 1400. By branch, counted from the lowest at each wavevector, the first 6 carry 44, 6, 18, 0, 1 and 0%, and the other 60 together 31%.", "These are the 8 modes with the largest shares of the heat on this mesh of 250 wavevectors, each with its number of equivalent wavevectors, its frequency, speed and lifetime, and their joint share: branch 1 at q = (0, 1/5, 1/5), ×4, 23 cm⁻¹, 1.9 km/s, 0.19 ps, 25.4%; branch 1 at q = (0, 1/5, 2/5), ×4, 41 cm⁻¹, 2.8 km/s, 0.04 ps, 8.1%; branch 3 at q = (0, 0, 1/5), ×2, 36 cm⁻¹, 4.2 km/s, 0.02 ps, 5.7%; branch 3 at q = (0, 1/5, 1/5), ×4, 56 cm⁻¹, 4.4 km/s, 0.01 ps, 5.6%; branch 1 at q = (1/5, 1/5, 0), ×4, 34 cm⁻¹, 2.7 km/s, 0.01 ps, 4.0%; branch 3 at q = (0, 1/5, 0), ×2, 35 cm⁻¹, 4.1 km/s, 0.01 ps, 2.5%; branch 1 at q = (0, 2/5, 1/5), ×4, 42 cm⁻¹, 2.9 km/s, 0.01 ps, 1.8%; branch 3 at q = (1/5, 0, 0), ×2, 50 cm⁻¹, 5.4 km/s, 0.00 ps, 1.0%. The modes nearest Γ also stand for the longer waves that the mesh misses, so their shares, and those of the lowest frequencies, depend on the mesh. The four-phonon rates are sampled at random, so the lifetime and share of a mode that is scattered mostly that way can be far off.", "It would be 123% higher without four-phonon scattering, the same with one isotope of each element, and the same by relaxation times, which treat every collision as resisting the flow. Tunnelling between modes gives 100% of it, or 0.59 W/(m K), which is left out of the shares of the heat above. In grains of 100 nm, whose walls scatter every phonon, it is 0.59 W/(m K), or 100% as much. Of the heat in those grains, tunnelling aside, half is carried below 41 cm⁻¹ and nine tenths below 477, and the lowest three branches carry 67%. Tunnelling isn't calculated again for the mean values without four-phonon scattering, with one isotope of each element and in grains, but is held at 0.59 W/(m K).", "By the fitted force constants, the lowest optical mode at Γ is 75 cm⁻¹, with 71% of its kinetic energy on Cl and 24% on N; and the lowest mode of the waves that double the cell, at the zone-boundary point q = (0, 0, 1), is 40 cm⁻¹, with 77% of its kinetic energy on H (40% on H2 and 37% on H1) and 14% on Cl.", "At 600 K its phonons are strongly damped. Heat then also shifts their frequencies, which is left out, and can change the value by a third or more. The widths and the four-phonon share may be too high, and the conductivity too low, since the crystal has stiff bonds, with phonons up to 3525 cm⁻¹, and where such bonds swing, as in a molecular ion, this method can overstate four-phonon scattering. Hydrogen's zero-point motion is large, and its effect on the force constants is left out. In our test, r²SCAN gave LiH 1.5 times its measured conductivity, and NaH 3 times a pressed pellet's.", "In its harmonic spectrum, by frozen waves, a mode at Γ or on the zone's boundary is too soft, beside the calculation's noise, to be sure of its frequency or that it's real.", "The remaining notes are on the crystal's structure and ground state.", "Learned potentials relaxed some other structures of this formula and put them higher, and DFT didn't calculate them, so one may still be lower."]}, "run_times": {"this_property": ["Drawing of randomly displaced supercells: 2 s on 4 vCPUs (AMD EPYC).", "r²SCAN+rVV10 single point, 68 runs: from 5 s (88 atoms, 2 k-points) to 19 s (110 atoms, 9 k-points) on 16 vCPUs, summing to 10 min.", "r²SCAN DFPT permittivity and Born charges with their ground state (22 atoms, 45 k-points, further k-points of its own for the field's response): 10 s on 16 vCPUs (AMD EPYC).", "phono3py and FourPhonon, phonon Boltzmann transport with three-phonon scattering and randomly sampled four-phonon processes, after a fit of force constants to given forces (22 atoms, 250 three-phonon q-points): 4.7 min on 16 vCPUs (Intel Xeon).", "Together these used 4.0 vCPU-hours."]}}